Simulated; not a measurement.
{"material": "amorphous SiO₂/largely crystalline HfO₂ with an oxide layer of 75% Rb and 25% Nb", "family": "dipole layers between amorphous silica and largely crystalline hafnia", "design": {"dopant": "Nb", "codopant": "Rb", "share": 75}, "added_cations_1e14_per_cm2": {"Nb": 1.81, "Rb": 5.44}, "method": "Learned potentials made this structure. NEP89 quenched the two films, and PET-MAD relaxed them, and then, with every mass set to 25 u, melted the middle of the stack at 5000 K, held it at 3200 K for 4.5 ps, cooled it to 1400 K in 9 ps and then to 100 K, and relaxed it. r²SCAN in our DFT code at 500 eV (PAW, Γ point, dipole correction) then relaxed it for up to 12 steps, towards 0.12 eV/Å. Atoms tagged 0 stayed where the potentials put them, and those tagged 2 moved as one body. The undoped stacks' and crystalline oxides' values were calculated beforehand in our DFT code, with the same PAW files. A threshold shift is the vacuum step of a blank, which is the same stack with a layer of HfO₂, less this stack's.", "check_against_measurements": {"summary": "This method missed its check against measured shifts twice. At first, against the stack with no layer, only three of La, Al, Y, Mg and Sc had the right sign, where four were asked. The blank was brought in after that, and Ti, Ta, Sr and three lanthanides were tried, the last with Y standing in for them in the melt. Differences between layers were then 0.32 V off (root mean square), where 0.25 was allowed and predicting no change gives 0.44. Against the blank, ten of the 11 shifts were too negative, and two of the three measured as positive weren't reproduced. The most negative shift was about twice the largest reported for it, and for the four new elements with negative measured shifts, differences were no better than predicting none. So the check supports a large change's direction, and not its size. Most measured doses are unknown, and two values are inferred from abstracts. The other elements, and the gap, thickness and energy, are unchecked.", "properties": {"threshold shift": {"bar": "missed, with differences between layers 0.32 V off, where 0.25 was allowed and predicting no change gives 0.44, and two of three measured positive shifts not reproduced", "least_change_taken_as_resolved": "0.75 V"}}}, "limits": "There is no silicon channel, gate metal or fixed charge, and the layer was put at the interface by hand. The potentials have no explicit long-range electrostatics. PET-MAD's energies favour large dipoles more than r²SCAN's do, so it probably exaggerates differences between layers. The slab's free faces can set its gap. The melt's height is fixed by an assumed volume for each oxide, which the added thickness mostly repeats.", "zero_of_the_shifts": "The blank only adds HfO₂ to HfO₂, which should shift nothing, yet its vacuum step lies 0.26 ± 0.05 V from that of the stack with no layer, for an unknown cause. So the zero of these shifts is unsure by about that much, and those from the blank were mostly more negative than the measured ones.", "cells": 126, "threshold_shift_V": {"mean": -1.664, "standard_error": 0.115}, "added_thickness_angstrom": {"mean": 3.032, "standard_error": 0.032}, "slab_gap_r2SCAN_plus_HSE06_opening_eV": {"mean": 4.002, "standard_error": 0.073}, "energy_per_cation_from_crystalline_oxide_eV": {"mean": -1.629, "standard_error": 0.035}, "single_cells_shifts_V": [-1.59, -3.52, -0.71, -2.28, -3.96, -1.21, -2.82, -0.29, -2.38, -1.07, -1.98, -0.64, -2.17, -3.07, 0.09, -1.94, -3.13, -4.42, 0.12, -1.69, -2.22, -0.04, -1.14, -0.48, -1.53, -0.98, -2.39, -0.78, -3.08, -0.63, -2.3, -2.7, -4.19, -4.38, -0.69, -2.57, -0.07, -1.82, -1.63, -0.42, -2.36, -0.81, -2.87, -2.17, -1.2, -1.59, -0.41, -0.47, -3.47, -1.04, 0.41, -1.67, -0.79, -2.04, -0.23, -2.21, -0.52, 0.02, -3.47, -4.94, -0.44, -2.75, -0.1, -0.03, -5.18, -1.23, 0.15, -2.18, 0.43, -1.25, -1.3, -0.17, -2.3, -0.52, -1.2, -1.78, -0.79, -5.11, -1.8, -1.14, -2.11, -3.62, -3.86, -2.73, -1.48, -1.34, -2.46, -0.67, -2.8, -1.48, -1.8, -0.67, -1.42, -3.42, -0.88, -3.22, -0.94, -2.61, -3.42, -0.32, -4.14, -2.55, -2.02, -1.68, -0.94, -1.83, -1.64, -0.76, -2.16, -1.1, -1.97, -1.12, -1.56, -0.66, -0.63, -2.4, -1.72, 1.51, 0.28, 0.1, -0.82, -2.91, -1.14, -1.79, 0.17, -1.67], "report": "Means over 126 cells, each ± its standard error. Learned potentials melted, quenched and relaxed them, and r²SCAN relaxed their middles further.\nLeft out: 2 because an atom of the melt reached an outer face.\nThreshold shift from the blank: −1.66 ± 0.11 V. Single cells scatter by 1.29 V, with quartiles of −2.39, −1.59 and −0.70 V.\nThat is a dipole of −0.61 ± 0.04 D for each added cation, counted positive where the hafnia's side is positive.\nFrom the stack with no layer, the shift would be −1.40 ± 0.11 V. The check against measurements didn't settle which zero is better.\nFormal ionic charges on the same atoms, with no electronic screening, would give −2.74 ± 0.37 V from the blank.\nIn 4 of the cells, HSE06 at fixed atoms moves the shift by −0.03 ± 0.02 V. That isn't included.\nNo measured shift was compared for Nb.\nNo measured shift was compared for Rb.\nNb: effective coordination number 4.5, with Nb–O bonds of 1.91 Å. Of its oxygens, 23% also bind Si and 61% Hf. Its depths have a standard deviation of 1.7 Å.\nRb: effective coordination number 5.6, with Rb–O bonds of 2.92 Å. Of its oxygens, 55% also bind Si and 44% Hf. Its depths have a standard deviation of 2.0 Å.\nAgainst the stack with no layer, Si–O–Si bridges change by +1.3 ± 0.2 a cell, and oxygens on just one Si by −2.3 ± 0.3. Against the blank, whose HfO₂ itself opens about two bridges, they change by +3.3 ± 0.2 and −6.4 ± 0.3.\nThickness added to the stack with no layer: +3.03 ± 0.03 Å. The melt was held 2.93 Å taller, by an assumed 40.4 Å³ for each added cation with its oxygen, so this thickness mostly repeats an input.\nGap of the whole slab: 4.00 ± 0.07 eV, against 5.09 in the blank. It is r²SCAN's mean of 2.98 eV, plus the 1.02 eV that HSE06 adds in 4 of the cells.\nIn r²SCAN the highest filled state lies 94% on O, with 29% in the two unmelted outer layers. In r²SCAN the lowest empty state lies 48% on O, 31% on Nb, 12% on Si, 6% on Hf, with 29% in the two unmelted outer layers. A state's shares are as our DFT code divides it among the atoms, and another division would give other shares.\nEnergy to take in a cation from Nb₂O₅ (space group 15, relaxed in r²SCAN in VASP) and Rb₂O (space group 225, relaxed in r²SCAN in VASP): −1.63 ± 0.03 eV. It includes what the fast quench leaves in the glass.\nr²SCAN's root mean square force on the melted atoms was 0.36 eV/Å before it relaxed them. The largest force left in a cell has a median of 0.10 eV/Å, and is at most 3.10.", "run_times": ["melt and quench of 2 cells with the learned potential PET-MAD, 64 runs (160 atoms): 2,134 to 6,205 s each on 4 vCPUs (AMD EPYC, Intel Xeon).", "r²SCAN relaxation in our DFT code, 126 runs (160 atoms): 122 to 906 s each on 16 vCPUs (AMD EPYC, Intel Xeon).", "HSE06 single point in our DFT code, 4 runs (160 atoms): 405 to 897 s each on 16 vCPUs (AMD EPYC, Intel Xeon)."]}